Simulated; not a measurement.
{"formula": "TiNb(PO4)3", "space_group": "R3c", "property": "Seebeck coefficient against doping and temperature", "of": {"carriers": "holes"}, "method": {"name": "Boltzmann equation at a constant relaxation time, on HSE06's bands with spin–orbit coupling, as our own script fitted them to its levels and r²SCAN's", "program": "The DFT code and BoltzTraP2 26.3.1", "known_error": "In our only tests with gaps over 1 eV in r²SCAN, on three oxides and TiCoSb, whose gaps reach 2.2 eV, it fell short of all 14 measured coefficients, typically by a third."}, "notes": ["BoltzTraP2 interpolated the bands from 39 k-points that symmetry leaves distinct, and misses further points near the edges by about 3 meV.", "Each mass is that of one parabolic band with as many holes and the same conductivity or Seebeck coefficient.", "The values without an axis are for grains of all orientations side by side.", "While one sign of carrier conducts, the coefficient depends on how the relaxation time changes with energy, and not on its length. The second set of values has scattering in proportion to the density of states, which in doped crystals missed measurements by more, nearly always falling short, and sometimes had the wrong sign.", "Doping only moves the Fermi level in the static crystal's bands, which is crude at 10²¹ per cm³. Phonon drag and polarons are left out, and whether the crystal can be so doped or so heated isn't calculated.", "The remaining notes are on the crystal's structure and ground state.", "In a wide-gap oxide of Ti, V, Nb, Ta, Mo or W, the gap in r²SCAN is typically 0 to 15% below the measured edge of absorption, by our tests."], "caution": "Some of these results are doubtful; see the notes after them.", "values": {"net_doping_per_cm3": [1e+18, 1e+19, 1e+20, 1e+21], "seebeck_coefficient_microvolt_per_K": {"300 K": [715, 517, 324, 143], "600 K": [789, 591, 392, 196], "900 K": [825, 627, 428, 231]}, "seebeck_coefficient_with_scattering_by_density_of_states_microvolt_per_K": {"300 K": [599, 402, 213, 89], "600 K": [734, 536, 340, 161], "900 K": [790, 592, 394, 202]}, "seebeck_coefficient_by_axis_microvolt_per_K": {"a": {"300 K": [704, 506, 314, 140], "600 K": [784, 586, 388, 193], "900 K": [821, 623, 424, 227]}, "c": {"300 K": [740, 542, 345, 148], "600 K": [797, 599, 400, 203], "900 K": [833, 634, 436, 238]}}, "conductivity_over_relaxation_time_1e18_per_ohm_m_s": {"300 K": [0.0052, 0.052, 0.5, 4.2], "600 K": [0.0033, 0.033, 0.33, 3.0], "900 K": [0.0025, 0.025, 0.25, 2.3]}, "conductivity_over_relaxation_time_by_axis_1e18_per_ohm_m_s": {"a": {"300 K": [0.0054, 0.054, 0.51, 4.0], "600 K": [0.0032, 0.032, 0.32, 2.8], "900 K": [0.0024, 0.024, 0.24, 2.2]}, "c": {"300 K": [0.0049, 0.049, 0.49, 4.4], "600 K": [0.0035, 0.035, 0.34, 3.2], "900 K": [0.0027, 0.027, 0.27, 2.5]}}, "fermi_level_below_the_valence_band_top_eV": {"300 K": [-0.15, -0.09, -0.03, 0.05], "600 K": [-0.37, -0.25, -0.13, 0.0], "900 K": [-0.6, -0.42, -0.24, -0.05]}, "conductivity_mass_in_electron_masses": {"300 K": [5.4, 5.4, 5.6, 6.8], "600 K": [8.5, 8.5, 8.6, 9.5], "900 K": [11, 11, 11, 12]}, "seebeck_mass_in_electron_masses": {"300 K": [5.6, 5.6, 5.7, 5.7], "600 K": [4.9, 4.9, 4.9, 4.7], "900 K": [4.3, 4.3, 4.3, 4.2]}, "highest_power_factor_over_relaxation_time_1e10_W_per_m_K2_s": {"300 K": 9.0, "600 K": 11, "900 K": 12}, "doping_at_that_power_factor_per_cm3": {"300 K": 7e+20, "600 K": 1e+21, "900 K": 1e+21}, "seebeck_coefficient_at_that_power_factor_microvolt_per_K": {"300 K": 176, "600 K": 196, "900 K": 231}, "gap_of_these_bands_eV": 4.53}, "structure": {"cell": {"a": 8.625, "c": 22.028}, "sites": [["Ti", "6a", 0, 0, 0.0001], ["Nb", "6a", 0, 0, 0.2186], ["P", "18b", 0.0078, 0.2852, 0.1079], ["O", "18b", 0.0283, 0.2015, 0.7666], ["O", "18b", 0.0336, 0.1981, 0.0522], ["O", "18b", 0.1647, 0.4705, 0.8313], ["O", "18b", 0.1697, 0.4694, 0.1175]], "relaxed_in": "r²SCAN", "starting_structure": "a calculated one from the Materials Project"}, "ground_state": {"method": "r²SCAN", "program": "dft", "energy_above_hull_meV_per_atom": 0, "magnetic_order": "none"}, "notes_on_the_results": {"notes": ["The holes are so heavy that they may hop rather than move in bands, which the calculation assumes.", "The bands are r²SCAN's, corrected by a fit to HSE06's own levels at 34 k-points. Near the edges the fit misses a point that is left out of it by about 6 meV, on average.", "The bands have a gap of 4.53 eV, against a gap of 3.35 eV in r²SCAN with spin–orbit coupling.", "Within 0.3 eV of their top, the valence bands have maxima at Γ (one valley), at Γ (one valley, 0.06 eV lower), at Γ (one valley, 0.07 eV lower), at a point near k = (0.35, 0, 1.3) (6 valleys, 0.21 eV lower) and further off at other points. Here k is in the reciprocal axes of the conventional cell. Valleys with a barrier of under 15 meV between them count as one.", "The highest power factor is sought among the dopings of 10¹⁷ to 10²¹ per cm³ that give the coefficient the carriers' own sign, and leave the Fermi level within 0.5 eV of the gap. At 600 and 900 K it is still rising at one of those limits."]}, "run_times": {"this_property": ["r²SCAN+SOC single point with band energies, 3 runs (34 atoms, 25 k-points): from 28 s (bands at 4 k-points) to 4.8 min (bands at 59 k-points) on 16 vCPUs (Intel Xeon), summing to 6.1 min.", "Gaussian-process model of a hybrid's correction to the bands, 3 runs: 1 to 2 s each on 4 vCPUs (Intel Xeon), summing to 4 s.", "HSE06+SOC single point with band energies, 4 runs (34 atoms, 2×2×2 k-mesh, light settings): from 3.2 min (bands at 6 k-points) to 10 min (bands at 9 k-points) on 32 vCPUs, summing to 30 min.", "BoltzTraP2, band interpolation and Boltzmann transport (34 atoms, 52 bands, 39 irreducible k-points): 8 s on 4 vCPUs (Intel Xeon).", "BoltzTraP2, band interpolation and search for valleys (34 atoms, 52 bands, 39 irreducible k-points): 3 s on 4 vCPUs (Intel Xeon).", "Together these used 18 vCPU-hours."]}}